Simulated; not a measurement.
{"material": "P6₃22 Ni₃N(10-11) on Fm-3m YSe(100)", "family": "joints between two conductors", "design": {"substrate": "YSe", "film": "Ni3N", "fit": 1}, "method": "One abrupt interface between two stoichiometric slabs in vacuum, at 0 K, with the film strained to the substrate. Indices are on the axes of each space group's standard setting. Each crystal was relaxed beforehand in r²SCAN+rVV10 in VASP. The learned potential PET-MAD ranked its faces and endings, and with D3 chose the arrangement, and but for magnetic metals and some other magnets set the film's thinning and inner displacements and each slab's far face, which DFT holds as they are. r²SCAN+rVV10 in our DFT code (PAW, 480 eV, dipole correction) relaxed up to 6 Å on each side of the interface, and the same atoms of each slab alone, for up to three pairs of endings. The values are those of the pair with the highest work of separation less the cost of its two cuts, which is the potential's less what the bare slabs gain in DFT.", "check_against_measurements": {"summary": "The works were compared with published values for 30 pairs. The 6 pairs of solid elements, whose values rest on estimated surface energies, were 0.27 J/m² off (root mean square), but the 24 of a metal on a carbide, nitride or boride, mostly measured as liquid drops and then raised by 28% (the median by which the solid metals' calculated surface energies exceed their liquids' measured surface tensions), were 1.3 J/m² too high on average, and their differences hardly beat predicting none (1.15 against 1.26 J/m²). The work functions of 41 faces, nearly all of elements, were 0.31 eV off, and 0.11 eV too low on average. Works between other compounds, and the distance, are unchecked. About a fifth of the library was added after this comparison: most of its magnets, ordered alloys and semimetals, every crystal of over 24 atoms, and those with Pr, Nd or a noble gas.", "properties": {"work of separation": {"bar": "missed, with an error in a change of 1.18 J/m², against a bar of 0.45 and 1.44 for predicting no change", "least_change_taken_as_resolved": "1.45 J/m²"}, "contact potential": {"bar": "missed, with an error in a change of 0.41 eV, against a bar of 0.30 and 0.82 for predicting no change", "least_change_taken_as_resolved": "0.45 eV"}}}, "warnings": ["Nothing tests how far the two crystals would react in time, or whether this interface could be grown. Other faces, endings or oxygen contents can give very different values."], "caution": "Some of these results are doubtful; see the notes after them.", "substrate": {"formula": "YSe", "space_group": "Fm-3m", "lattice_lengths_A": [5.742, 5.742, 5.742], "face": "(100)", "cells_in_the_ending": 1, "outer_planes_before_relaxing": "YSe, YSe at 2.9 Å", "on_the_relaxed_bare_face": "each element's outermost atom lies at a depth of 0.0 Å for Se and 0.5 Å for Y", "bare_work_function_eV": 2.73}, "film": {"formula": "Ni3N", "space_group": "P6_322", "lattice_lengths_A": [4.57, 4.57, 4.228], "face": "(10-11)", "cells_in_the_ending": 1, "outer_planes_before_relaxing": "Ni, Ni at 0.5 Å, Ni at 1.0 Å, NiN at 1.6 Å", "on_the_relaxed_bare_face": "each element's outermost atom lies at a depth of 0.0 Å for Ni and 1.4 Å for N", "note": "The lattice lengths are the unstrained crystal's, and the bare levels the strained film's.", "bare_work_function_eV": 4.44}, "fit": "5 cells of Ni₃N(10-11) on 8 of YSe(100), with [10-1-2] along [010], in 131.9 Å² and 240 atoms; the film is strained by +0.5% and −0.9% in the plane and +0.3% along its normal", "values": {"work_of_separation_J_per_m2": 2.9, "shortest_distance_across_A": 2.21, "contact_potential_eV": 1.71}, "standard_errors": {"work_of_separation_J_per_m2": 0.12, "contact_potential_eV": 0.01, "shortest_distance_across_A": 0.01}, "definitions": {"work_of_separation_J_per_m2": "The energy to part the interface into two relaxed slabs, with the film still strained.", "shortest_distance_across_A": "The shortest distance between an atom of the substrate and one of the film.", "contact_potential_eV": "The film's work function less the substrate's, on the bare faces that join.", "standard_errors": "Rough allowances for tied endings, a field in a slab, charge in r²SCAN's bands or a semimetal's gap on the k-mesh. They aren't statistical, and leave out the method's own error."}, "search": ["the learned potential PET-MAD, with D3's dispersion, relaxed 30 placings of 3 pairs of endings, and has a work of separation of 2.96 J/m² for this one", "YSe ends, before relaxing and in one cell of its face, in YSe, YSe at 2.9 Å", "Ni₃N ends, before relaxing and in one cell of its face, in Ni, Ni at 0.5 Å, Ni at 1.0 Å, NiN at 1.6 Å", "Ni₃N is chiral, and the search may have laid it in either hand"], "other_endings": ["in the same DFT with Ni₃N ending in Ni, Ni at 0.5 Å, NiN at 1.1 Å, NiN at 1.6 Å, which ranks 0.12 J/m² behind: contact potential +1.73 eV and work of separation 2.65 J/m², with a bare work function of 4.46 eV for Ni₃N and Ni–Se nearest across (its joined cell's furthest atom, of Ni, moved 2.73 Å; less sure, for a rearranged joined cell)", "in the same DFT with Ni₃N ending in Ni, NiN at 0.6 Å, NiN at 1.1 Å, Ni at 1.4 Å, which ranks 0.59 J/m² behind: contact potential +1.90 eV and work of separation 2.19 J/m², with a bare work function of 4.63 eV for Ni₃N and N–Y nearest across (its joined cell's furthest atom, of Y, moved 1.25 Å; less sure, for a rearranged joined cell)", "another pair of endings ties with the first, in this ranking or in the potential's alone, so its values could have come first"], "bonding": "shortest distance across 2.21 Å (Ni–Se, the film's atom first); contacts within 1.17 times their covalent radii and 0.7 Å of both atoms' shortest: Ni–Se 5.3 per nm² at 2.21–2.46 Å, N–Y 2.3 per nm² at 2.36–2.46 Å, Ni–Y 25.0 per nm² at 2.53–3.27 Å", "structure": {"cell_A": [[-8.12, 8.12, 0.0], [-4.06, -12.18, 0.0], [0.0, 0.0, 38.4]], "symbols": "Y Se Y Se Y Se Y Se Y Se Y Se Y Se Y Se Y Se Y Se Y Se Y Se Y Se Y Se Y Se Y Se Y Se Y Se Y Se Y Se Y Se Y Se Y Se Y Se Y Se Y Se Y Se Y Se Y Se Y Se Y Se Y Se Y Se Y Se Y Se Y Se Y Se Y Se Y Se Y Se Ni N Ni N Ni Ni Ni Ni Ni N Ni N Ni Ni Ni Ni Ni N Ni N Ni Ni Ni Ni Ni N Ni N Ni Ni Ni Ni Ni N Ni N Ni Ni Ni Ni Ni N Ni N Ni Ni Ni Ni Ni N Ni N Ni Ni Ni Ni Ni N Ni N Ni Ni Ni Ni Ni N Ni N Ni Ni Ni Ni Ni N Ni N Ni Ni Ni Ni Ni N Ni N Ni Ni Ni Ni Ni N Ni N Ni Ni Ni Ni Ni N Ni N Ni Ni Ni Ni Ni N Ni N Ni Ni Ni Ni Ni N Ni N Ni Ni Ni Ni Ni N Ni N Ni Ni Ni Ni Ni N Ni N Ni Ni Ni Ni Ni N Ni N Ni Ni Ni Ni Ni N Ni N Ni Ni Ni Ni Ni N Ni N Ni Ni Ni Ni", "substrate_atoms": 80, "positions_from_the_learned_potential_A": [[-8.12, -4.06, 7.33], [-6.09, -2.03, 6.93], [-6.09, -2.04, 9.91], [-8.12, -4.06, 10.05], [-8.12, -4.06, 12.84], [-6.09, -2.03, 12.84], [-6.08, -2.04, 15.72], [-8.11, -4.06, 15.74], [-8.0, -4.34, 20.0], [-6.26, -2.16, 18.53], [-8.12, -0.0, 7.33], [-6.09, 2.03, 6.93], [-6.09, 2.02, 9.91], [-8.12, -0.0, 10.05], [-8.12, -0.0, 12.84], [-6.09, 2.03, 12.84], [-6.09, 2.02, 15.61], [-8.14, -0.03, 15.78], [-8.27, -0.03, 19.31], [-6.25, 2.02, 18.3], [-8.12, 4.06, 7.33], [-6.09, 6.09, 6.93], [-6.09, 6.08, 9.91], [-8.12, 4.06, 10.05], [-8.12, 4.06, 12.84], [-10.15, -6.09, 12.84], [-10.16, -6.07, 15.68], [-8.12, 4.07, 15.74], [-7.66, 4.29, 20.09], [-10.14, -5.97, 18.52], [-4.06, -8.12, 7.33], [-10.15, 2.03, 6.93], [-10.15, 2.02, 9.91], [-4.06, -8.12, 10.05], [-4.06, -8.12, 12.84], [-10.15, 2.03, 12.84], [-10.14, 2.03, 15.68], [-4.04, -8.14, 15.81], [-4.12, -7.98, 19.11], [-10.1, 2.15, 18.44], [-4.06, -4.06, 7.33], [-2.03, -2.03, 6.93], [-2.03, -2.04, 9.91], [-4.06, -4.06, 10.05], [-4.06, -4.06, 12.84], [-2.03, -2.03, 12.84], [-2.0, -2.03, 15.74], [-4.04, -4.04, 15.78], [-3.89, -3.91, 19.47], [-2.0, -1.91, 18.67], [-4.06, -0.0, 7.33], [-2.03, 2.03, 6.93], [-2.03, 2.02, 9.91], [-4.06, -0.0, 10.05], [-4.06, -0.0, 12.84], [-6.09, -10.15, 12.84], [-2.03, 2.02, 15.63], [-4.05, -0.02, 15.8], [-4.05, 0.28, 19.42], [-6.06, -10.14, 18.41], [-4.06, 4.06, 7.33], [-6.09, -6.09, 6.93], [-6.09, -6.1, 9.91], [-4.06, 4.06, 10.05], [-4.06, 4.06, 12.84], [-6.09, -6.09, 12.84], [-6.07, -6.09, 15.64], [-8.12, -8.11, 15.73], [-4.15, 4.09, 18.7], [-6.04, -5.91, 18.41], [-8.12, 8.12, 7.33], [-10.15, -2.03, 6.93], [-10.15, -2.04, 9.91], [-8.12, 8.12, 10.05], [-8.12, 8.12, 12.84], [-10.15, -2.03, 12.84], [-10.14, -2.08, 15.78], [-0.01, 0.0, 15.77], [-0.08, 0.01, 19.56], [-10.19, -2.13, 18.73], [-9.83, -0.24, 31.47], [-8.3, 3.47, 31.38], [-1.77, -3.91, 31.14], [-8.14, 0.19, 30.98], [-8.79, 1.9, 30.71], [-6.52, 0.76, 30.25], [-7.78, 4.22, 29.76], [-8.74, -0.22, 29.23], [-1.91, -4.97, 28.81], [-6.06, 1.38, 28.56], [-7.8, 1.99, 28.3], [-8.41, 3.73, 28.07], [-0.94, -2.67, 27.81], [-10.02, 1.01, 27.36], [-8.85, -1.23, 26.87], [-9.04, 3.29, 26.38], [-7.87, 0.98, 25.96], [-9.58, 1.65, 25.67], [-8.08, 5.51, 25.4], [-6.26, 1.57, 25.23], [-6.93, 3.29, 24.91], [-2.18, -3.52, 24.42], [-9.15, 2.33, 24.01], [-6.9, 1.11, 23.6], [-8.18, 4.54, 22.91], [-1.79, -2.89, 22.69], [-9.17, 0.01, 22.33], [-9.77, 1.82, 22.33], [-2.29, -4.53, 21.98], [-8.08, 2.24, 21.74], [-1.48, -2.2, 21.02], [-2.2, -6.6, 20.63], [-4.15, -2.68, 31.47], [-2.62, 1.03, 31.38], [-4.21, 1.77, 31.14], [-2.46, -2.25, 30.98], [-3.11, -0.54, 30.71], [-0.84, -1.68, 30.25], [-2.1, 1.78, 29.76], [-3.05, -2.66, 29.23], [-4.35, 0.71, 28.81], [-0.38, -1.06, 28.56], [-2.11, -0.44, 28.3], [-2.73, 1.29, 28.07], [-3.38, 3.01, 27.81], [-4.34, -1.42, 27.36], [-3.16, -3.66, 26.87], [-3.36, 0.85, 26.38], [-2.16, -1.43, 25.91], [-3.89, -0.81, 25.66], [-6.45, -9.11, 25.45], [-0.53, -0.87, 25.15], [-1.2, 0.84, 24.92], [-4.6, 2.09, 24.57], [-3.4, -0.14, 24.04], [-1.19, -1.29, 23.45], [-2.45, 2.05, 23.1], [-4.2, 2.71, 22.9], [-3.55, -2.32, 22.34], [-4.23, -0.71, 21.67], [-4.63, 1.06, 22.2], [-2.47, -0.03, 21.72], [-3.69, 3.37, 21.26], [-5.48, -1.61, 20.62], [-6.58, 3.0, 31.47], [-9.11, -5.46, 31.38], [-10.71, -4.72, 31.14], [-4.89, 3.43, 30.98], [-5.54, 5.15, 30.71], [-7.34, -8.18, 30.25], [-8.59, -4.72, 29.76], [-5.49, 3.03, 29.23], [-6.78, 6.39, 28.81], [-6.87, -7.55, 28.56], [-8.61, -6.94, 28.3], [-9.23, -5.2, 28.07], [-9.87, -3.48, 27.81], [-6.77, 4.26, 27.36], [-5.6, 2.02, 26.87], [-9.86, -5.64, 26.38], [-4.64, 4.25, 25.94], [-6.35, 4.91, 25.64], [-8.9, -3.44, 25.4], [-7.08, -7.36, 25.22], [-7.75, -5.65, 24.91], [-11.1, -4.36, 24.39], [-5.95, 5.53, 23.92], [-7.74, -7.81, 23.56], [-8.95, -4.44, 22.86], [-10.64, -3.71, 22.65], [-5.96, 3.34, 22.55], [-6.54, 5.09, 22.13], [-7.14, 6.83, 21.95], [-8.89, -6.71, 21.59], [-10.17, -2.79, 21.11], [-5.79, 2.3, 20.47], [-0.9, 0.57, 31.47], [-3.43, -7.9, 31.38], [-5.02, -7.16, 31.14], [-11.39, -3.06, 30.98], [-3.92, -9.47, 30.71], [-9.77, -2.49, 30.25], [-2.91, -7.15, 29.76], [-3.86, -11.59, 29.23], [-5.16, -8.22, 28.81], [-9.31, -1.87, 28.56], [-11.05, -1.26, 28.3], [-3.54, -7.64, 28.07], [-4.19, -5.92, 27.81], [-5.15, -10.36, 27.36], [-8.03, 7.7, 26.87], [-4.17, -8.08, 26.38], [-11.1, -2.26, 25.92], [-4.71, -9.73, 25.68], [-3.19, -5.85, 25.45], [-9.49, -1.69, 25.18], [-10.13, 0.03, 24.93], [-5.41, -6.84, 24.58], [-4.24, -9.12, 24.0], [-10.09, -2.11, 23.48], [-3.24, -6.89, 23.09], [-5.02, -6.24, 22.91], [-4.29, -11.32, 22.33], [-4.88, -9.57, 22.3], [-5.57, -7.87, 22.2], [-3.32, -8.86, 21.6], [-4.48, -5.85, 21.19], [-5.64, -9.95, 20.69], [-7.4, -5.93, 31.47], [-5.87, -2.21, 31.38], [-7.46, -1.47, 31.14], [-5.71, -5.5, 30.98], [-6.35, -3.79, 30.71], [-4.09, -4.93, 30.25], [-5.35, -1.47, 29.76], [-6.3, -5.91, 29.23], [-7.6, -2.54, 28.81], [-3.63, -4.31, 28.56], [-5.36, -3.69, 28.3], [-5.98, -1.96, 28.07], [-6.63, -0.24, 27.81], [-7.58, -4.67, 27.36], [-6.41, -6.91, 26.87], [-6.61, -2.39, 26.38], [-5.42, -4.67, 25.93], [-7.16, -4.04, 25.66], [-5.63, -0.19, 25.42], [-3.79, -4.1, 25.19], [-4.47, -2.4, 24.88], [-7.83, -1.16, 24.5], [-6.73, -3.43, 23.97], [-4.38, -4.63, 23.55], [-5.64, -1.17, 23.02], [-7.42, -0.52, 22.83], [-6.77, -5.66, 22.53], [-7.29, -3.89, 22.2], [-7.82, -2.13, 22.02], [-5.54, -3.64, 21.76], [-6.77, 0.3, 21.33], [-6.65, -6.84, 20.4]], "relaxed_positions_A": [[-8.12, -4.06, 7.33], [-6.09, -2.03, 6.93], [-6.09, -2.04, 9.91], [-8.12, -4.06, 10.05], [-8.12, -4.06, 12.84], [-6.09, -2.03, 12.84], [-6.07, -2.04, 15.76], [-8.1, -4.07, 15.72], [-8.0, -4.34, 20.01], [-6.21, -2.16, 18.54], [-8.12, -0.0, 7.33], [-6.09, 2.03, 6.93], [-6.09, 2.02, 9.91], [-8.12, -0.0, 10.05], [-8.12, 0.0, 12.84], [-6.09, 2.03, 12.84], [-6.07, 2.01, 15.64], [-8.12, -0.04, 15.77], [-8.23, -0.04, 19.3], [-6.25, 2.03, 18.33], [-8.12, 4.06, 7.33], [-6.09, 6.09, 6.93], [-6.09, 6.08, 9.91], [-8.12, 4.06, 10.05], [-8.12, 4.06, 12.84], [-10.15, -6.09, 12.84], [-10.14, -6.09, 15.72], [-8.1, 4.06, 15.72], [-7.62, 4.3, 20.12], [-10.13, -5.97, 18.53], [-4.06, -8.12, 7.33], [-10.15, 2.03, 6.93], [-10.15, 2.02, 9.91], [-4.06, -8.12, 10.05], [-4.06, -8.12, 12.84], [-10.15, 2.03, 12.84], [-10.13, 2.01, 15.72], [-4.03, -8.14, 15.82], [-4.1, -7.99, 19.11], [-10.07, 2.13, 18.47], [-4.06, -4.06, 7.33], [-2.03, -2.03, 6.93], [-2.03, -2.04, 9.91], [-4.06, -4.06, 10.05], [-4.06, -4.06, 12.84], [-2.03, -2.03, 12.84], [-1.99, -2.04, 15.8], [-4.02, -4.05, 15.77], [-3.89, -3.9, 19.52], [-1.95, -1.94, 18.7], [-4.06, -0.0, 7.33], [-2.03, 2.03, 6.93], [-2.03, 2.02, 9.91], [-4.06, -0.0, 10.05], [-4.06, 0.0, 12.84], [-6.09, -10.15, 12.84], [-2.02, 2.03, 15.68], [-4.03, -0.02, 15.8], [-4.05, 0.24, 19.43], [-6.03, -10.17, 18.45], [-4.06, 4.06, 7.33], [-6.09, -6.09, 6.93], [-6.09, -6.1, 9.91], [-4.06, 4.06, 10.05], [-4.06, 4.06, 12.84], [-6.09, -6.09, 12.84], [-6.05, -6.1, 15.69], [-8.11, -8.11, 15.73], [-4.13, 4.07, 18.68], [-6.02, -5.9, 18.44], [-8.12, 8.12, 7.33], [-10.15, -2.03, 6.93], [-10.15, -2.04, 9.91], [-8.12, 8.12, 10.05], [-8.12, 8.12, 12.84], [-10.15, -2.03, 12.84], [-10.13, -2.07, 15.84], [0.01, -0.0, 15.76], [-0.07, 0.02, 19.62], [-10.15, -2.16, 18.75], [-9.85, -0.24, 31.5], [-8.32, 3.47, 31.41], [-1.8, -3.91, 31.17], [-8.16, 0.19, 31.02], [-8.81, 1.9, 30.74], [-6.55, 0.76, 30.28], [-7.8, 4.22, 29.79], [-8.76, -0.22, 29.26], [-1.93, -4.97, 28.84], [-6.08, 1.38, 28.6], [-7.82, 2.0, 28.33], [-8.44, 3.73, 28.1], [-0.96, -2.67, 27.84], [-10.04, 1.02, 27.4], [-8.87, -1.22, 26.9], [-9.06, 3.29, 26.41], [-7.9, 1.0, 25.98], [-9.61, 1.65, 25.7], [-8.1, 5.52, 25.42], [-6.28, 1.57, 25.27], [-6.94, 3.29, 24.94], [-2.21, -3.52, 24.45], [-9.17, 2.35, 24.05], [-6.92, 1.1, 23.64], [-8.18, 4.56, 22.92], [-1.8, -2.9, 22.73], [-9.17, -0.0, 22.33], [-9.77, 1.81, 22.34], [-2.28, -4.54, 22.02], [-8.09, 2.26, 21.8], [-1.47, -2.2, 21.04], [-2.22, -6.6, 20.65], [-4.17, -2.68, 31.5], [-2.64, 1.04, 31.41], [-4.23, 1.78, 31.17], [-2.48, -2.25, 31.02], [-3.13, -0.53, 30.74], [-0.86, -1.68, 30.28], [-2.12, 1.78, 29.79], [-3.07, -2.65, 29.26], [-4.37, 0.71, 28.84], [-0.4, -1.05, 28.6], [-2.13, -0.44, 28.33], [-2.75, 1.3, 28.1], [-3.4, 3.01, 27.84], [-4.36, -1.42, 27.4], [-3.18, -3.66, 26.9], [-3.38, 0.86, 26.41], [-2.18, -1.43, 25.93], [-3.91, -0.81, 25.69], [-6.46, -9.1, 25.47], [-0.56, -0.86, 25.18], [-1.22, 0.85, 24.95], [-4.63, 2.1, 24.58], [-3.43, -0.14, 24.07], [-1.2, -1.29, 23.46], [-2.47, 2.03, 23.11], [-4.21, 2.68, 22.9], [-3.54, -2.31, 22.35], [-4.21, -0.71, 21.66], [-4.65, 1.03, 22.21], [-2.46, -0.02, 21.72], [-3.72, 3.4, 21.3], [-5.5, -1.59, 20.64], [-6.61, 3.01, 31.5], [-9.13, -5.46, 31.41], [-10.73, -4.72, 31.17], [-4.91, 3.44, 31.02], [-5.56, 5.15, 30.74], [-7.36, -8.17, 30.28], [-8.62, -4.71, 29.79], [-5.51, 3.03, 29.26], [-6.8, 6.4, 28.84], [-6.9, -7.55, 28.6], [-8.63, -6.94, 28.33], [-9.25, -5.2, 28.1], [-9.89, -3.48, 27.84], [-6.79, 4.26, 27.4], [-5.62, 2.02, 26.9], [-9.88, -5.64, 26.41], [-4.67, 4.26, 25.96], [-6.38, 4.92, 25.67], [-8.92, -3.43, 25.43], [-7.11, -7.36, 25.25], [-7.76, -5.64, 24.93], [-11.14, -4.35, 24.41], [-5.96, 5.55, 23.96], [-7.77, -7.81, 23.6], [-8.96, -4.41, 22.85], [-10.64, -3.7, 22.67], [-5.96, 3.34, 22.57], [-6.52, 5.1, 22.17], [-7.13, 6.83, 21.98], [-8.89, -6.68, 21.63], [-10.15, -2.77, 21.14], [-5.82, 2.27, 20.48], [-0.92, 0.57, 31.5], [-3.45, -7.89, 31.41], [-5.04, -7.15, 31.17], [-11.41, -3.06, 31.02], [-3.94, -9.47, 30.74], [-9.79, -2.49, 30.28], [-2.93, -7.15, 29.79], [-3.89, -11.59, 29.26], [-5.18, -8.22, 28.84], [-9.33, -1.87, 28.6], [-11.07, -1.25, 28.33], [-3.56, -7.64, 28.1], [-4.21, -5.92, 27.84], [-5.17, -10.35, 27.4], [-8.05, 7.71, 26.9], [-4.19, -8.08, 26.41], [-11.13, -2.25, 25.95], [-4.73, -9.72, 25.71], [-3.21, -5.85, 25.48], [-9.52, -1.69, 25.22], [-10.15, 0.03, 24.95], [-5.45, -6.83, 24.6], [-4.26, -9.09, 24.05], [-10.12, -2.11, 23.52], [-3.25, -6.88, 23.09], [-5.01, -6.25, 22.93], [-4.28, -11.3, 22.34], [-4.9, -9.57, 22.33], [-5.59, -7.87, 22.25], [-3.35, -8.86, 21.62], [-4.53, -5.84, 21.21], [-5.66, -9.95, 20.72], [-7.42, -5.93, 31.5], [-5.89, -2.21, 31.41], [-7.48, -1.47, 31.17], [-5.73, -5.49, 31.02], [-6.37, -3.78, 30.74], [-4.11, -4.92, 30.28], [-5.37, -1.46, 29.79], [-6.32, -5.9, 29.26], [-7.62, -2.54, 28.84], [-3.65, -4.3, 28.6], [-5.38, -3.69, 28.33], [-6.0, -1.95, 28.1], [-6.65, -0.23, 27.84], [-7.6, -4.67, 27.4], [-6.43, -6.91, 26.9], [-6.63, -2.39, 26.41], [-5.45, -4.65, 25.95], [-7.18, -4.04, 25.7], [-5.64, -0.19, 25.45], [-3.81, -4.1, 25.24], [-4.49, -2.4, 24.9], [-7.88, -1.15, 24.52], [-6.76, -3.42, 24.01], [-4.41, -4.62, 23.58], [-5.65, -1.18, 23.03], [-7.43, -0.54, 22.86], [-6.76, -5.66, 22.54], [-7.29, -3.88, 22.22], [-7.81, -2.13, 22.04], [-5.55, -3.6, 21.81], [-6.81, 0.3, 21.37], [-6.66, -6.85, 20.41]], "largest_force_eV_per_A": 0.021}, "notes_on_the_results": {"warnings": ["The joined cell has rearranged, moving an atom of Y in YSe by 1.6 Å and an atom of Ni in Ni₃N by 2.9 Å, and another search could end elsewhere.", "The crystals have begun to react or mix, and the values include that. These atoms have lost at least half of their shortest bonds to their own crystal, and are bonded to the other: 2 Ni of Ni₃N (from N to Se)."]}, "run_times": ["structure search with the learned potential PET-MAD and D3 (240 atoms): 542 s on 16 vCPUs (Intel Xeon).", "r²SCAN+rVV10 relaxation of a slab in our DFT code, 7 runs (80 to 240 atoms): 164 to 2,177 s each on 16 vCPUs (AMD EPYC, Intel Xeon).", "r²SCAN+rVV10 single point of a slab in our DFT code, 3 runs (240 atoms): 677 to 701 s each on 60 vCPUs (Intel Xeon).", "r²SCAN+rVV10 single point of a slab in our DFT code, 4 runs (80 to 160 atoms): 258 to 933 s each on 16 vCPUs (Intel Xeon)."]}